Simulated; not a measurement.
{"material": "amorphous Sn₈₀Zn₂₀ oxide", "nominal_atomic_percent": {"O": 64.29, "Sn": 28.57, "Zn": 7.14}, "how_its_cells_were_made": "The learned potential PET-MAD-S 1.6 cooled 6 melts of about 98 atoms (starting temperature 3100 to 4100 K) at 76 to 210 K/ps, with its pressure corrected to DFT's, to 45% of their starting temperature, and then to 300 K in a few ps. VASP, in r²SCAN+rVV10 without spin, then relaxed each glass's atoms and volume at 0 K. Springs kept the hot anions from pairing. So fast a quench leaves more disorder than a real glass has, and the composition may really crystallise or unmix.", "cell": "Number 5 of 6. One cell's values scatter about the glass's.", "atoms_in_the_cell": {"O": 63, "Sn": 28, "Zn": 7}, "structure": {"method": "A learned potential's quench, last relaxed in r²SCAN+rVV10 by our DFT code.", "cubic_cell_side_angstrom": 10.729, "positions_angstrom": {"O": [[4.17, 1.17, 0.93], [10.67, 9.16, 4.85], [6.89, 5.03, 4.9], [3.1, 9.4, 2.09], [7.88, 7.82, 4.16], [5.06, 3.73, 6.16], [3.94, 0.32, 8.32], [7.65, 2.38, 4.07], [4.78, 4.27, 2.88], [8.51, 4.8, 2.7], [2.11, 5.26, 2.69], [5.14, 7.43, 3.65], [5.35, 2.91, 9.21], [2.42, 10.49, 4.28], [5.46, 10.07, 3.41], [0.06, 3.86, 2.3], [0.82, 6.21, 6.48], [9.55, 9.86, 10.65], [8.66, 4.83, 9.67], [3.62, 3.77, 0.52], [10.72, 3.75, 7.86], [6.6, 9.63, 7.75], [4.42, 8.6, 9.75], [3.42, 1.79, 5.95], [1.34, 2.23, 10.7], [3.81, 6.84, 0.88], [2.43, 7.5, 4.23], [9.47, 6.84, 0.83], [2.53, 5.41, 8.72], [8.08, 10.31, 5.47], [6.55, 9.42, 0.73], [2.56, 2.24, 2.99], [7.78, 7.62, 9.35], [7.7, 1.1, 9.49], [1.19, 7.74, 1.7], [9.41, 1.54, 1.23], [1.32, 7.91, 9.76], [1.13, 4.91, 0.23], [10.16, 1.74, 4.14], [8.89, 2.03, 6.76], [6.39, 1.59, 6.74], [6.79, 1.59, 1.65], [1.68, 9.2, 7.27], [1.56, 3.68, 5.17], [9.4, 4.29, 5.63], [0.22, 10.31, 2.49], [6.65, 4.11, 0.64], [1.92, 10.36, 10.56], [7.4, 4.45, 7.47], [3.59, 7.38, 7.21], [10.38, 6.75, 8.56], [5.59, 5.93, 9.48], [8.08, 10.17, 2.64], [5.91, 7.56, 6.44], [0.74, 0.9, 6.6], [4.27, 9.79, 6.03], [3.61, 5.36, 4.83], [8.76, 6.75, 6.35], [9.11, 9.45, 7.73], [4.94, 1.9, 3.57], [2.75, 2.55, 8.55], [10.55, 6.31, 3.76], [6.61, 6.92, 1.49]], "Sn": [[7.33, 3.24, 5.84], [7.71, 8.46, 6.34], [4.0, 6.11, 2.77], [0.24, 5.95, 1.77], [1.73, 7.17, 7.94], [7.9, 0.48, 7.63], [6.63, 8.57, 2.72], [6.78, 4.25, 9.38], [3.03, 1.14, 9.99], [9.09, 2.85, 2.7], [9.54, 10.53, 3.96], [1.39, 8.96, 3.34], [9.66, 8.03, 9.9], [3.69, 3.27, 4.54], [6.14, 7.68, 10.42], [5.29, 2.9, 1.46], [1.54, 5.7, 4.77], [4.62, 2.23, 7.51], [10.69, 2.65, 5.97], [1.88, 3.43, 1.57], [9.3, 5.28, 7.71], [8.62, 5.92, 4.44], [7.89, 0.27, 0.56], [2.53, 0.04, 6.28], [1.39, 3.87, 9.24], [4.74, 8.95, 7.76], [3.77, 0.39, 2.87], [2.65, 8.49, 0.36]], "Zn": [[10.66, 9.71, 6.76], [5.41, 5.73, 5.98], [0.23, 0.33, 0.69], [6.65, 0.82, 3.64], [3.85, 5.41, 10.16], [7.97, 5.55, 0.98], [4.1, 8.09, 5.15]]}}, "density": {"method": "The volume that VASP's r²SCAN+rVV10 gave after the learned potential's quench.", "known_error": "It was 4% from the measured density (root mean square) in 45 oxide glasses and dense films.", "g_per_cm3": 6.44}, "thermal_conductivity": {"method": "Calculated by the harmonic theory of Allen and Feldman, in r²SCAN+rVV10 without spin, by our plane-wave PAW DFT code. That relaxed the cell's atoms again at its volume, to 0.003 eV/Å, and found its force constants by perturbation theory, at 500 eV and Γ. They were interpolated to 4×4×4 wavevectors, with the long-ranged forces of the Born charges. A mode's diffusivity sums its couplings to the others by the heat flux, and we gave that sum's delta function a Gaussian's standard deviation of 1.1 meV, which is four spacings of the lower half of the modes. The modes have Bose–Einstein statistics, and the structure is frozen at every temperature. Anharmonicity, the long free paths of sound waves, any electrons' heat and a film's interfaces are left out.", "known_error": "It usually reads low, and it failed its check on films. For about 55 bulk oxide glasses at room temperature, it gave a median 0.8 of the measured value, and 0.65 to 1.1 for eight in ten. About a quarter of those were measured as diffusivities, which we multiplied by our own heat capacities. For 19 oxide and nitride films the median was 0.8 too, but that range was 0.5 to 1.6, and it predicted the changes between one laboratory's films no better than assuming none. In–Zn and In–Ga–Zn oxides read 0.45 to 0.75, and no oxide of Hf or Zr could be checked. Other temperatures are nearly unchecked, and the cold values can be much lower still, as Si₃N₄'s was at 100 K.", "cautions": ["Some of these results are doubtful; see the notes after them."], "at_300_k_w_per_m_k": 0.826, "along_x_y_and_z_at_300_k_w_per_m_k": [0.799, 0.877, 0.803], "by_temperature_w_per_m_k": {"100 K": 0.448, "150 K": 0.598, "200 K": 0.702, "250 K": 0.775, "300 K": 0.826, "400 K": 0.89, "500 K": 0.925, "600 K": 0.946}, "notes_on_the_results": {"cautions": ["In this cell, some interpolated modes away from Γ are imaginary, and are left out."]}}, "dielectric_response": {"method": "Perturbation theory in r²SCAN+rVV10 by our DFT code, on a shifted 2×2×2 mesh, with the ions' part from the harmonic modes at Γ. One soft mode can dominate that part in a cell.", "known_error": "These weren't themselves checked against measurements. In 356 oxide cells both constants were a median 2% above those of a method in VASP, whose static constant erred by about 25% against measured oxides. That one was 1.6 to 1.8 times too high for five of nine films with much La or Zr, and only 0.4 to 0.6 of the four highest measured constants, those of Nb₂O₅, SrTa₂O₆, LaLuO₃ and a bismuth borate.", "electronic_dielectric_constant": 4.32, "static_dielectric_constant": 18.7, "mean_born_charges_e": {"O": -2.08, "Sn": 4.12, "Zn": 2.22}}, "notes_on_the_results": {"remarks": ["1 of the 6 melts showed Bragg peaks at first, and ended amorphous only when cooled again, faster."]}, "run_times": ["r²SCAN+rVV10 relaxation, perturbation theory with a field and Allen–Feldman sums in our DFT code (98 atoms): 569 s on 16 vCPUs (AMD EPYC)."]}